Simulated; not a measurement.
{"formula": "Dy5V2O12", "space_group": "P-1", "property": "magnetic ground state among collinear orders", "method": {"name": "r²SCAN+U (U = 1 eV on V)", "program": "our DFT code", "known_error": "On oxides and halides with a U in our tests, it told rightly whether a magnet has a net moment or is an antiferromagnet in 158 of 184, missed measured ordered moments by 0.3 μB on average, and gave an order to 10 of 11 that really have none. Its competing phases and elements may have used any of our builds. Put on one zero, their energies agreed within 0.13 meV per atom in nine of ten, but about one magnetic run in fifty ended in another state."}, "notes": ["The moments are spins alone, and a site's is that within a sphere whose radius is about 0.4 of its atom's shortest bond.", "Dy is calculated as trivalent, with its 4f electrons held in the core, so their moment and levels are left out. Its PAW file is pslibrary's, regenerated with an added f projector that was set by agreement with VASP.", "A U can give moments to a compound with one d electron that really has none, as it does the metal SrVO₃, and VO₂, whose ions really pair."], "caution": "Some of these results are doubtful; see the notes after them.", "values": {"magnetic_order_without_4f_moments": "antiferromagnetic", "kind_of_order_is_decided_in_this_method": true, "net_moment_without_4f_moments_μB_per_formula_unit": 0.0, "site_moments_without_4f_moments_μB": {"V": [0.4, -0.4]}, "list_of_orders": [{"order": "spins opposed in none of the V–V pairs at 2.66 Å, none at 3.07 Å, none at 6.06 Å and all at 7.26 Å", "energy_meV_per_magnetic_atom": -1.1}, {"order": "spins opposed in none of the V–V pairs at 2.66 Å, none at 3.07 Å, all at 6.06 Å and all at 7.26 Å", "energy_meV_per_magnetic_atom": -1.0}, {"order": "parallel spins", "energy_meV_per_magnetic_atom": 0}, {"order": "spins opposed in none of the V–V pairs at 2.66 Å, none at 3.07 Å, all at 6.06 Å and none at 7.26 Å", "energy_meV_per_magnetic_atom": 0.0}, {"order": "the ground state's order (spins opposed in none of the V–V pairs at 2.66 Å, all at 3.07 Å, half at 6.06 Å and all at 7.26 Å)", "energy_meV_per_magnetic_atom": 0.3}, {"order": "spins opposed in all of the V–V pairs at 2.66 Å, all at 3.07 Å, none at 6.06 Å and all at 7.26 Å", "energy_meV_per_magnetic_atom": 154}]}, "structure": {"cell": {"a": 5.75, "b": 6.692, "c": 7.257, "alpha": 105.64, "beta": 90.26, "gamma": 115.28}, "sites": [["Dy", "1a", 0, 0, 0], ["Dy", "2i", 0.3073, 0.619, 0.6691], ["Dy", "2i", 0.3079, 0.6123, 0.1416], ["V", "2i", 0.233, 0.0003, 0.4786], ["O", "2i", 0.0035, 0.0019, 0.685], ["O", "2i", 0.0952, 0.6909, 0.9219], ["O", "2i", 0.1014, 0.685, 0.4244], ["O", "2i", 0.4047, 0.3069, 0.076], ["O", "2i", 0.416, 0.3164, 0.5802], ["O", "2i", 0.4865, 0.0002, 0.3182]], "relaxed_in": "r²SCAN+U (U = 1 eV on V)", "starting_structure": "a calculated one from the Alexandria database"}, "ground_state": {"method": "r²SCAN+U", "program": "our DFT code", "energy_above_hull_meV_per_atom": 8}, "notes_on_the_results": {"notes": ["By their coarse meshes of k-points, the list's energies can be several meV off.", "The crystal's relaxation began in space group C2/m with 19 atoms in the primitive cell, and didn't keep that symmetry.", "Spins are parallel out to 2.70 Å, and opposed in all of the V–V pairs at 3.09 Å. The spins form (−1 1 1) layers 2.0 Å apart, two up and two down.", "This is the lowest state found from 14 collinear starts. The list's distances and energies, per V, are from rougher runs with fewer k-points, on the structure to which parallel spins first relaxed. With the two compared states relaxed and with the full k-points, this state lies 4.7 meV per V below parallel spins. The order that is lowest in the list ends 16.4 meV per V above this one. It seems to lack the change of structure that this one has. So that difference may be no coupling of the spins, and the pattern of the opposed spins is in doubt. The list leaves out further states, from +1.3 up. In the list, the state at +154 is a metal.", "Parallel spins gain 12.8 meV per V by a distortion that changes the crystal's symmetry, to which an opposed order led, and the comparison allows for that."]}}